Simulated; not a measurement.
{"formula": "Ba3Ga3TaSi2O14", "space_group": "P321", "property": "spin–orbit splittings at the band edges", "method": {"name": "r²SCAN with spin–orbit coupling", "program": "dft", "known_error": "In our tests on 11 semiconductors with no atom heavier than tellurium, r²SCAN's split-off energies were typically 5% under the measured ones (in Carrier and Wei, arXiv:cond-mat/0403409), while its gaps are usually too narrow, and its spin splittings have had only one test against measurement (Sakano et al., arXiv:1205.3005)."}, "notes": ["The bands, and so the gap, were made self-consistent with spin–orbit coupling, with no atom moved.", "The remaining notes are on the crystal's structure and ground state.", "In a wide-gap oxide of Ti, V, Nb, Ta, Mo or W, the gap in r²SCAN is typically 0 to 15% below the measured edge of absorption, by our tests."], "structure": {"cell": {"a": 8.538, "c": 5.195}, "sites": [["Ba", "3e", 0.4311, 0, 0], ["Ga", "3f", 0.7441, 0, 0.5], ["Ta", "1a", 0, 0, 0], ["Si", "2d", "1/3", "2/3", 0.4808], ["O", "2d", "1/3", "2/3", 0.7878], ["O", "6g", 0.1074, 0.2171, 0.7741], ["O", "6g", 0.176, 0.7014, 0.3553]], "relaxed_in": "r²SCAN", "starting_structure": "a measured one from the Crystallography Open Database"}, "values": {"r²SCAN_gap_without_the_coupling_eV": 4.51, "r²SCAN_gap_with_the_coupling_eV": 4.5, "valence_top_at": "K", "conduction_bottom_at": "Γ", "valence_spin_splitting_meV": 0, "conduction_spin_splitting_meV": 0, "conduction_spin_splitting_coefficient_α_eV_Å": 0.06}, "ground_state": {"method": "r²SCAN", "program": "dft", "energy_above_hull_meV_per_atom": 0, "magnetic_order": "none"}, "notes_on_the_results": {"notes": ["Without the coupling, neither edge is a threefold level that lies clear of the other bands, so no split-off energy is given.", "Spins at the valence edge: the band's two branches lie within 1 meV of each other. The edge is a valley away from the k-points at which time reversal makes them meet, so it has no linear coefficient.", "Spins at the conduction edge: the band's two branches lie within 1 meV of each other. Near Γ they part by 2αk, with a linear coefficient α of 0.06 eV Å across [0 0 1] and next to nothing along it. The spins point towards the point or away from it, in a radial pattern. Their component along any one axis makes up at most 50% of their squared length, with each direction of k weighted by its splitting squared. By the same measure, Rashba's pattern makes up 0%."]}, "run_times": {"this_property": ["r²SCAN+SOC single point with band energies (23 atoms, 36 k-points, with a search for the band edges over many further k-points): 43 s on 16 vCPUs (AMD EPYC)."]}}